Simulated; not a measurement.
{"formula": "ScSb3S6", "space_group": "P2_1/m", "property": "Seebeck coefficient against doping and temperature", "of": {"carriers": "holes"}, "method": {"name": "Boltzmann equation at a constant relaxation time, on r²SCAN's bands with spin–orbit coupling and without rVV10", "program": "The DFT code and BoltzTraP2 26.3.1", "known_error": "In our tests on 18 doped crystals with gaps under 1 eV in r²SCAN, it missed 76 measured coefficients by 24 μV/K in the median, and nine in ten by under 100. Our checks add no k-points between the lines that a note describes, so a value can occasionally be off by several times what they show, above all where many bands cross near an edge, as in a supercell."}, "notes": ["Each mass is that of one parabolic band with as many holes and the same conductivity or Seebeck coefficient. Those are of the holes alone, and count the undoped crystal's own among them.", "The values without an axis are for grains of all orientations side by side. In so low a symmetry the axes are the conductivity's principal ones, which are found anew at each doping and temperature.", "While one sign of carrier conducts, the coefficient depends on how the relaxation time changes with energy, and not on its length. The second set of values has scattering in proportion to the density of states, which in doped crystals missed measurements by more, nearly always falling short, and sometimes had the wrong sign.", "The highest power factor is sought among the dopings of 10¹⁷ to 10²¹ per cm³ that give the coefficient the carriers' own sign, and leave the Fermi level within 0.5 eV of the gap.", "Doping only moves the Fermi level in the static crystal's bands, which is crude at 10²¹ per cm³. Phonon drag and polarons are left out, and whether the crystal can be so doped or so heated isn't calculated.", "The remaining notes are on the crystal's structure and ground state.", "Without spin–orbit coupling, a narrow gap in r²SCAN+rVV10 of a compound of Sb, Te, Hg or Tl can be too wide as well as too narrow."], "caution": "Some of these results are doubtful; see the notes after them.", "structure": {"cell": {"a": 10.998, "b": 3.721, "c": 11.532, "beta": 97.74}, "sites": [["Sc", "2e", 0.1814, 0.25, 0.0227], ["Sb", "2e", 0.3367, 0.25, 0.4043], ["Sb", "2e", 0.5734, 0.25, 0.1648], ["Sb", "2e", 0.9869, 0.25, 0.7122], ["S", "2e", 0.1138, 0.25, 0.4342], ["S", "2e", 0.2728, 0.25, 0.7954], ["S", "2e", 0.6306, 0.25, 0.4496], ["S", "2e", 0.6298, 0.25, 0.9667], ["S", "2e", 0.7981, 0.25, 0.8036], ["S", "2e", 0.9544, 0.25, 0.1003]], "relaxed_in": "r²SCAN+rVV10", "starting_structure": "a calculated one from the Alexandria database"}, "values": {"net_doping_per_cm3": [1e+18, 1e+19, 1e+20, 1e+21], "seebeck_coefficient_microvolt_per_K": {"300 K": [522, 325, 140, 8], "600 K": [596, 398, 204, 31], "900 K": [441, 432, 238, 61]}, "seebeck_coefficient_with_scattering_by_density_of_states_microvolt_per_K": {"300 K": [486, 288, 105, 23], "600 K": [568, 371, 182, 35], "900 K": [400, 415, 225, 42]}, "seebeck_coefficient_by_axis_microvolt_per_K": {"best conducting": {"300 K": [527, 330, 148, 24], "600 K": [612, 414, 221, 47], "900 K": [523, 453, 259, 71]}, "second": {"300 K": [501, 303, 111, -29], "600 K": [554, 356, 158, -5], "900 K": [224, 388, 210, 40]}, "third": {"300 K": [565, 368, 176, -59], "600 K": [622, 423, 220, -35], "900 K": [515, 429, 213, 21]}}, "conductivity_over_relaxation_time_1e18_per_ohm_m_s": {"300 K": [0.028, 0.28, 2.6, 16], "600 K": [0.024, 0.24, 2.3, 15], "900 K": [0.028, 0.21, 2.1, 15]}, "conductivity_over_relaxation_time_by_axis_1e18_per_ohm_m_s": {"best conducting": {"300 K": [0.039, 0.39, 3.8, 34], "600 K": [0.037, 0.37, 3.6, 33], "900 K": [0.043, 0.35, 3.5, 32]}, "second": {"300 K": [0.033, 0.33, 2.8, 9.7], "600 K": [0.022, 0.22, 1.9, 8.6], "900 K": [0.022, 0.16, 1.4, 8.5]}, "third": {"300 K": [0.012, 0.12, 1.4, 2.9], "600 K": [0.014, 0.14, 1.4, 3.2], "900 K": [0.017, 0.13, 1.3, 3.7]}}, "undoped_seebeck_coefficient_microvolt_per_K": {"600 K": -142, "900 K": -89}, "undoped_seebeck_coefficient_with_scattering_by_density_of_states_microvolt_per_K": {"600 K": -247, "900 K": -138}, "undoped_seebeck_coefficient_by_axis_microvolt_per_K": {"best conducting": {"600 K": -489, "900 K": 91}, "second": {"600 K": 63, "900 K": -395}, "third": {"600 K": 307, "900 K": 262}}, "undoped_conductivity_over_relaxation_time_1e18_per_ohm_m_s": {"600 K": 0.00054, "900 K": 0.019}, "undoped_conductivity_over_relaxation_time_by_axis_1e18_per_ohm_m_s": {"best conducting": {"600 K": 0.00071, "900 K": 0.024}, "second": {"600 K": 0.00066, "900 K": 0.024}, "third": {"600 K": 0.00024, "900 K": 0.0082}}, "undoped_carriers_of_each_sign_per_cm3": {"600 K": 9400000000000000.0, "900 K": 3.8e+17}, "fermi_level_below_the_valence_band_top_eV": {"300 K": [-0.1, -0.04, 0.04, 0.28], "600 K": [-0.25, -0.13, 0.01, 0.29], "900 K": [-0.41, -0.24, -0.04, 0.28]}, "conductivity_mass_in_electron_masses": {"300 K": [1.0, 1.0, 1.1, 1.8], "600 K": [1.2, 1.2, 1.2, 1.9], "900 K": [1.3, 1.3, 1.4, 1.9]}, "seebeck_mass_in_electron_masses": {"300 K": [1.2, 1.2, 1.2, null], "600 K": [1.1, 1.1, 1.1, 0.52], "900 K": [0.99, 0.98, 0.95, 0.69]}, "highest_power_factor_over_relaxation_time_1e10_W_per_m_K2_s": {"300 K": 5.2, "600 K": 9.8, "900 K": 13}, "doping_at_that_power_factor_per_cm3": {"300 K": 8e+19, "600 K": 1e+20, "900 K": 2e+20}, "seebeck_coefficient_at_that_power_factor_microvolt_per_K": {"300 K": 157, "600 K": 172, "900 K": 180}, "gap_of_these_bands_eV": 0.97}, "ground_state": {"method": "r²SCAN+rVV10", "program": "dft", "energy_above_hull_meV_per_atom": 50, "magnetic_order": "none"}, "notes_on_the_results": {"notes": ["The undoped crystal's own electrons and holes change the coefficient by 10 μV/K or more up to 10¹⁸ per cm³ at 900 K, and the second set's often at heavier doping and lower temperature too. Those values hang on the gap, and on giving electrons and holes the same relaxation time. r²SCAN usually makes a gap too narrow. HSE06 gives these bands a gap of 1.38 eV.", "The bands have a gap of 0.97 eV, against a gap of 0.99 eV without spin–orbit coupling.", "Within 0.3 eV of their top, the valence bands have maxima at Γ (one valley).", "The sums count the calculated bands' states within 1.2 eV of the band edges, with BoltzTraP2's limit on the Fermi function's argument (fd._FD_XMAX) set to 60. For the second set, our script finds the mean squared velocity at each energy in bins of 0.005 meV, on up to eight randomly shifted k-meshes.", "BoltzTraP2 interpolated the bands from 514 k-points that symmetry leaves distinct, and misses further points near the edges by about 1 meV. The crystal's lattice planes lie up to 11.4 Å apart, so each k-point near a band edge was put on a line of 12 across the zone, at right angles to those planes. As a check, the sums were repeated with lines of half as many, and with a Fourier series that is smoother from one line to the next, each time with other random shifts. That changes the given tables of Seebeck coefficients and conductivities by 4% or less, with a coefficient's size taken as at least 86 μV/K and at most 500. A Seebeck mass is also null where the coefficient is under 10 μV/K in size.", "The undoped values hang on the gap, and the coefficient above all on the assumption that electrons and holes have the same relaxation time. At 600 K they hold only for a perfect crystal, since a real one's defects can outnumber so few carriers. At 300 K so few carriers cross the gap that they aren't given."]}, "run_times": {"this_property": ["r²SCAN single point (20 atoms, 24 k-points): 11 s on 4 vCPUs (AMD EPYC).", "r²SCAN single point (20 atoms, 90 k-points): 13 s on 16 vCPUs (AMD EPYC).", "r²SCAN single point with band energies, 2 runs (20 atoms, 24 k-points): 6 s (bands at 17 k-points) and 9 s (bands at 57 k-points) on 16 vCPUs (AMD EPYC).", "r²SCAN single point with band energies, 2 runs (20 atoms, 24 k-points, bands at 11 k-points): 12 to 13 s each on 4 vCPUs (AMD EPYC).", "r²SCAN+SOC single point with band energies, 3 runs (20 atoms, 24 k-points): from 25 s (bands at 30 k-points) to 67 s (bands at 100 k-points) on 16 vCPUs (AMD EPYC), summing to 2.3 min.", "r²SCAN+SOC single point with band energies, 2 runs (20 atoms, 24 k-points): 4.1 min (bands at 167 k-points) and 6.5 min (bands at 168 k-points) on 16 vCPUs (Intel Xeon).", "BoltzTraP2, band interpolation and Boltzmann transport, 3 runs (20 atoms, 16 bands): from 8 s to 13 s (both of those: 514 irreducible k-points) on 4 vCPUs (AMD EPYC), summing to 31 s.", "BoltzTraP2, band interpolation and search for valleys (20 atoms, 16 bands, 185 irreducible k-points): 3 s on 4 vCPUs (AMD EPYC).", "Together these used 3.7 vCPU-hours."]}}